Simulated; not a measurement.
{"material": "amorphous Sn₆₆Hf₁₈In₁₆ oxide", "family": "amorphous oxide semiconductors", "design": {"base": "Sn", "second": "Hf", "second_percent": 18, "third": "In", "third_percent": 16, "fourth": null, "fourth_percent": 0}, "nominal_atomic_percent": {"Hf": 6.16, "In": 5.48, "O": 65.75, "Sn": 22.6}, "method": "One cell of this glass, which learned potentials quenched from the melt and DFT then relaxed. One cell's values scatter about the glass's. Springs kept the hot anions from pairing. So fast a quench leaves more disorder than a real glass has, and the composition may really crystallise or unmix. VASP then calculated the cells in r²SCAN+rVV10 at one k-point, without spin. A cell counts as relaxed if no force is over 0.15 eV/Å. A learned potential proposes how the ions follow a strain or a field, and directions in which it slides are pinned. That can leave one cell's modulus a fifth too high. The moduli are Voigt's averages, an upper bound. Neighbours are counted within 1.32 times the cation's usual distance to its three nearest anions, and their means are over the cations. The mean bond length averages each kind of bond's median. The formation energy is from the elements' crystals and molecules, whose runs had their own cutoff and k-meshes, with no correction. The electrons' responses are plain r²SCAN's. ε∞ is from our DFT code, by perturbation theory on a 3×3×3 mesh, with the cells as VASP had relaxed them. The ions' part of κ is VASP's, with Born charges from a finite field at one k-point. The spectrum is VASP's, of independent electrons on a 3×3×3 mesh, with the empty bands raised by HSE06's shift. Tauc's line is fitted where α is 30,000 to 200,000 per cm, and no gap is given where it ends well below the cells' lowest transitions. The index is at 633 nm, from our DFT code's ε∞, with that spectrum's dispersion.", "check_against_measurements": {"summary": "Against measurements on dense films and bulk glasses of oxides and oxynitrides, this method's mean error, and its root-mean-square error in a change, were: density 1% low and 5% (45 cases); Young's modulus 18% low and 21% (29 cases); index 1% high and 3% (34 cases); dielectric constant κ 3% low and 37% (76 cases); Tauc gap 13% low and 23% (31 cases, and 1 with no value). Over amorphous materials of all sorts, they were 1% high and 2% for 50 bond lengths, and 1% high and 13% for 53 coordination numbers. No formation energy or thermal conductivity was compared. Those cases had ε∞ from VASP's finite field at one k-point, so the index and κ with our DFT code's ε∞ haven't been compared with measurements.", "properties": {"density": {"bar": "met", "least_change_taken_as_resolved": "12%"}, "Young's modulus": {"bar": "missed, with an error in a change of 21% (23% among films), against a bar of 11% and 64% for predicting no change", "least_change_taken_as_resolved": "26%"}, "refractive index": {"bar": "missed, with an error in a change of 4.1% among films, against a bar of 3.5% and 19% for predicting no change", "least_change_taken_as_resolved": "7%"}, "dielectric constant κ": {"bar": "missed, with an error in a change of 37% (45% among films), against a bar of 15% and 90% for predicting no change", "least_change_taken_as_resolved": "57%"}, "mean bond length": {"bar": "missed, with an error in a change of 2.7% among films, against a bar of 2% and 22% for predicting no change", "least_change_taken_as_resolved": "4%"}, "mean coordination number": {"bar": "missed, with an error in a change of 13% (15% among films), against a bar of 10% and 69% for predicting no change", "least_change_taken_as_resolved": "17%"}}}, "atoms_in_the_cell": {"Hf": 6, "In": 6, "O": 65, "Sn": 22}, "density_g_per_cm3": 7.165, "youngs_modulus_gpa": 121.853, "mean_coordination": 6.029, "mean_bond_length_angstrom": 2.092, "formation_energy_ev_per_atom": -2.1, "static_dielectric_constant": 17.644, "refractive_index": 2.126, "bulk_modulus_gpa": 116.768, "shear_modulus_gpa": 45.945, "electronic_dielectric_constant": 4.331, "hse06_gap_between_levels_at_gamma_ev": 2.655, "failures": [], "structure_from_the_learned_potential": {"cubic_cell_side_angstrom": 10.816, "positions_angstrom": {"Hf": [[3.659, 0.184, 2.837], [6.698, 2.228, 3.694], [8.469, 7.841, 3.654], [2.283, 2.963, 1.433], [9.563, 4.311, 4.893], [6.265, 9.114, 5.796]], "In": [[7.395, 0.055, 8.664], [7.304, 6.098, 6.976], [6.366, 7.481, 10.178], [9.976, 5.176, 1.744], [9.469, 7.948, 9.788], [7.694, 10.224, 1.07]], "O": [[4.226, 6.461, 3.682], [10.122, 4.62, 8.679], [7.827, 9.161, 10.03], [1.209, 2.981, 7.828], [1.435, 10.338, 1.718], [2.577, 9.936, 10.135], [9.281, 5.947, 3.492], [3.726, 1.1, 1.058], [0.642, 3.165, 4.896], [4.476, 9.147, 4.456], [3.578, 3.406, 7.268], [2.275, 5.707, 7.559], [10.017, 0.562, 3.477], [2.743, 0.952, 5.862], [3.293, 8.496, 7.461], [5.184, 5.571, 6.403], [7.257, 4.291, 8.297], [7.91, 9.961, 6.832], [0.537, 2.192, 2.103], [7.051, 8.372, 1.937], [6.367, 0.462, 10.449], [6.547, 7.416, 4.407], [3.537, 4.594, 1.816], [5.344, 0.818, 3.496], [4.796, 6.92, 1.019], [0.038, 7.402, 8.118], [7.595, 9.68, 4.275], [2.038, 4.478, 10.253], [4.85, 8.945, 10.015], [3.674, 1.128, 8.659], [6.918, 5.407, 0.27], [9.7, 8.445, 2.085], [8.884, 3.217, 3.35], [2.938, 4.626, 4.659], [4.348, 3.204, 10.446], [8.802, 7.124, 5.818], [0.24, 5.447, 5.84], [1.125, 9.106, 6.522], [9.177, 3.626, 0.592], [10.093, 8.912, 4.601], [7.737, 1.516, 5.316], [8.751, 1.608, 8.438], [5.413, 2.812, 5.364], [1.955, 10.183, 4.054], [9.549, 3.104, 6.544], [2.259, 7.278, 9.622], [0.281, 9.014, 10.252], [6.205, 1.647, 7.768], [5.976, 4.013, 3.093], [0.572, 0.159, 8.682], [7.619, 4.447, 5.599], [10.118, 6.186, 10.752], [9.58, 0.49, 0.455], [1.6, 1.958, 10.54], [7.586, 1.19, 2.142], [1.069, 4.665, 2.284], [2.695, 1.958, 3.221], [10.72, 0.643, 5.952], [5.982, 7.79, 7.298], [1.984, 7.515, 1.763], [7.999, 6.682, 8.989], [1.285, 7.331, 4.198], [4.924, 10.442, 6.542], [4.906, 6.072, 9.387], [4.191, 9.303, 1.802]], "Sn": [[10.561, 1.689, 7.642], [0.71, 0.132, 10.772], [4.979, 4.716, 4.636], [8.484, 4.777, 9.82], [5.28, 7.941, 2.878], [2.816, 2.942, 9.138], [0.009, 7.453, 5.947], [7.609, 2.817, 6.979], [2.383, 5.928, 3.066], [0.689, 8.869, 2.876], [9.024, 10.735, 5.168], [3.003, 9.743, 5.819], [4.938, 4.93, 0.372], [4.42, 0.165, 10.246], [3.254, 8.184, 0.326], [0.982, 1.338, 4.172], [4.115, 6.68, 7.695], [9.422, 1.954, 1.853], [1.835, 4.162, 6.255], [4.473, 1.628, 6.738], [0.868, 5.72, 9.234], [1.471, 8.962, 8.547]]}}, "structure_relaxed_by_dft": {"cubic_cell_side_angstrom": 10.784, "positions_angstrom": {"Hf": [[3.628, 0.191, 2.83], [6.68, 2.238, 3.652], [8.427, 7.81, 3.653], [2.281, 2.963, 1.391], [9.54, 4.312, 4.868], [6.243, 9.082, 5.813]], "In": [[7.394, 0.069, 8.678], [7.27, 6.094, 6.942], [6.35, 7.453, 10.084], [9.921, 5.104, 1.733], [9.457, 7.91, 9.801], [7.729, 10.139, 1.102]], "O": [[4.196, 6.457, 3.681], [10.12, 4.536, 8.671], [7.811, 9.115, 10.012], [1.235, 2.955, 7.776], [1.45, 10.303, 1.71], [2.577, 9.911, 10.099], [9.283, 5.949, 3.472], [3.701, 1.102, 1.052], [0.622, 3.173, 4.87], [4.465, 9.119, 4.447], [3.599, 3.411, 7.238], [2.262, 5.677, 7.546], [9.999, 0.57, 3.463], [2.73, 0.955, 5.819], [3.264, 8.453, 7.422], [5.156, 5.594, 6.381], [7.218, 4.283, 8.243], [7.884, 9.947, 6.832], [0.537, 2.169, 2.039], [7.034, 8.314, 1.97], [6.363, 0.453, 10.463], [6.515, 7.381, 4.429], [3.511, 4.586, 1.821], [5.312, 0.84, 3.495], [4.792, 6.898, 1.025], [0.036, 7.377, 8.098], [7.558, 9.65, 4.283], [2.041, 4.456, 10.228], [4.835, 8.906, 9.958], [3.678, 1.124, 8.627], [6.933, 5.381, 0.274], [9.624, 8.488, 2.061], [8.857, 3.24, 3.296], [2.938, 4.596, 4.641], [4.336, 3.192, 10.454], [8.763, 7.131, 5.8], [0.232, 5.441, 5.835], [1.105, 9.101, 6.508], [9.119, 3.57, 0.554], [10.062, 8.888, 4.572], [7.714, 1.521, 5.268], [8.712, 1.645, 8.453], [5.43, 2.832, 5.355], [1.941, 10.136, 4.042], [9.491, 3.103, 6.512], [2.274, 7.248, 9.584], [0.297, 8.98, 10.246], [6.188, 1.626, 7.741], [5.938, 4.029, 3.03], [0.549, 0.156, 8.65], [7.582, 4.458, 5.539], [10.129, 6.153, 10.734], [9.549, 0.466, 0.437], [1.602, 1.96, 10.47], [7.571, 1.15, 2.155], [1.053, 4.633, 2.282], [2.67, 1.968, 3.213], [10.682, 0.668, 5.95], [5.967, 7.784, 7.354], [1.967, 7.492, 1.756], [8.013, 6.641, 8.955], [1.28, 7.308, 4.197], [4.896, 10.408, 6.527], [4.892, 6.007, 9.38], [4.182, 9.285, 1.79]], "Sn": [[10.51, 1.719, 7.649], [0.72, 0.145, 10.739], [4.979, 4.734, 4.614], [8.457, 4.725, 9.76], [5.255, 7.925, 2.878], [2.836, 2.942, 9.099], [0.002, 7.443, 5.936], [7.545, 2.816, 6.92], [2.358, 5.904, 3.063], [0.674, 8.842, 2.85], [8.999, 10.712, 5.153], [2.985, 9.708, 5.792], [4.968, 4.899, 0.436], [4.422, 0.161, 10.219], [3.247, 8.155, 0.323], [0.982, 1.342, 4.174], [4.082, 6.648, 7.713], [9.392, 1.93, 1.831], [1.834, 4.153, 6.228], [4.46, 1.624, 6.706], [0.865, 5.692, 9.218], [1.461, 8.944, 8.53]]}}, "run_times": ["melt and quench on the learned potential PET-MAD-S 1.6, 6 runs (99 to 102 atoms): 2,031 to 4,494 s each on 16 vCPUs (AMD EPYC, Intel Xeon).", "r²SCAN response to a field in our DFT code, 4 runs (99 to 102 atoms): 33 to 42 s each on one H100."]}